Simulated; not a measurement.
{"formula": "LiNiF4", "space_group": "C2/m", "property": "relaxed structure and formation energy", "method": {"name": "r²SCAN+U (U = 2.4 eV on Ni)", "program": "dft", "known_error": "On oxides and halides with a U in our tests, it missed measured formation enthalpies by 0.03 eV per atom and volumes by 1% on average. Its competing phases and elements may have used any of our builds. Put on one zero, their energies agreed within 0.13 meV per atom in nine of ten, but about one magnetic run in fifty ended in another state."}, "notes": ["A learned potential took the relaxation's first steps, and DFT finished it. No distortion of lower symmetry was looked for, except any that an order of spins or orbitals brings, so the crystal may be unstable against one.", "The hull is built from a list of measured and predicted phases of these elements, in the same method. Most of those were relaxed by a learned potential and then loosely by DFT, which in a few left the potential's cell as it was.", "The energies of the metals with a U, and of O₂, F₂ and Cl₂, each have a shift that is fitted to measured formation enthalpies.", "In our tests on fluorides of Cr and Co, the method favoured the metal's higher valence by about 0.2 eV per metal atom, which bears on the energy above the hull.", "A label such as F1 counts that element's sites, in the structure's order.", "The formation energy is relative to bcc Li, Ni's fitted energy and F₂'s fitted energy.", "Its gap is called direct or indirect in the zone of the magnetic cell, which is twice as large as the crystal's primitive cell and folds its bands.", "In our tests on five chlorides and bromides, the gap in r²SCAN with a U was up to 1.5 eV too narrow. We have tested no fluoride, whose gap may be several eV too narrow.", "r²SCAN+U can choose the wrong magnetic order, or give one to a crystal that really has none."], "caution": "Some of these results are doubtful; see the notes after them.", "values": {"formation_energy_eV_per_atom": -2.337, "energy_above_hull_meV_per_atom": 8, "band_gap_eV": 1.52, "gap_is_direct": false, "least_direct_gap_eV": 1.66, "density_g_per_cm3": 3.89, "volume_Å3_per_atom": 10.08, "magnetic_order": "antiferromagnetic", "kind_of_order_is_decided_in_this_method": true, "net_moment_μB_per_formula_unit": 0.0, "dimensions_of_bonding": 3, "is_polar": false, "nearest_neighbours_Å": {"Ni–F": 1.78, "Li–F": 1.97}, "neighbours": {"Li": "6 F (4 at 1.97 and 2 at 2.06 Å) [LiF₆ octahedron, angles 82 to 98°]", "Ni": "6 F (2 at 1.78, 2 at 1.84 and 2 at 2.04 Å) [NiF₆ octahedron, uneven bonds, angles 80 to 100°]", "F1": "1 Ni at 1.78 Å and 2 Li at 1.97 Å", "F2": "2 Ni at 1.84 and 2.04 Å and 1 Li at 2.06 Å"}, "shortest_distances_of_other_pairs_Å": {"Li–Li": 2.98, "Ni–Ni": 2.98, "Li–Ni": 3.41}, "lowest_mixture_of_other_formulas": [{"formula": "Li2NiF6", "space_group": "P321", "share_of_atoms": 0.75, "formation_energy_eV_per_atom": -2.357, "structure_is_by_analogy": true}, {"formula": "NiF2", "space_group": "P4_2/mnm", "share_of_atoms": 0.25, "formation_energy_eV_per_atom": -2.309, "structure_is_from": "the Materials Project"}], "energy_above_that_mixture_meV_per_atom": 8}, "structure": {"cell": {"a": 6.612, "b": 6.144, "c": 2.981, "beta": 92.84}, "sites": [["Li", "2a", 0, 0, 0], ["Ni", "2d", 0, 0.5, 0.5], ["F", "4h", 0, 0.2098, 0.5], ["F", "4i", 0.3124, 0, 0.0219]], "relaxed_in": "r²SCAN+U (U = 2.4 eV on Ni)", "before_relaxation": {"source": "a calculated one, made by putting other elements into a structure from the Materials Project or the Crystallography Open Database and relaxing it with the learned potential PET-OMat", "space_group": "C2/m", "cell": {"a": 6.728, "b": 6.266, "c": 3.005, "beta": 92.64}, "sites": [["Li", "2a", 0, 0, 0], ["Ni", "2d", 0, 0.5, 0.5], ["F", "4h", 0, 0.2105, 0.5], ["F", "4i", 0.3132, 0, 0.0177]]}}, "notes_on_the_results": {"notes": ["Through its 6 F, Li shares edges with 2 Li, and corners with 8 Ni. Through its 6 F, Ni shares edges with 2 Ni, and corners with 8 Li.", "Another structure of this formula, one built by analogy with a form of LiCoF₄, in space group P2_1/c, lies 3 meV per atom below the crystal, which counts as a tie, and has nearly the same volume.", "Occupations of the d shells' natural orbitals, out of 1 for each spin, with U = 2.4 eV on Ni: Ni, majority 1.00 × 3, 0.99, 0.48 and minority 1.00 × 3, 0.31, 0.18.", "The electrons with a U may settle in several states, and this is the lowest that a search found in this cell."]}, "run_times": {"relaxation_and_ground_state": ["r²SCAN+U single point, 17 runs: from 5 s (12 atoms, 80 k-points, spin-polarised, light settings) to 14 s (12 atoms, 45 k-points, spin-polarised, light settings) on 4 vCPUs, summing to 2.5 min.", "r²SCAN+U search for the lowest filling of the orbitals, 3 runs (spin-polarised, light settings): from 7 s (12 atoms, 3×3×3 k-mesh) to 25 s (6 atoms, 36 k-points) on 4 vCPUs (Intel Xeon), summing to 49 s.", "r²SCAN+U relaxation (6 atoms, 144 k-points, spin-polarised, 9 steps): 23 s on 4 vCPUs (Intel Xeon).", "r²SCAN+U relaxation, 3 runs (spin-polarised): from 16 s (6 atoms, 576 k-points, 2 steps) to 30 s (12 atoms, 7×7×7 k-mesh, 5 steps) on 16 vCPUs (Intel Xeon), summing to 62 s.", "r²SCAN+U single point with band energies, 3 runs (12 atoms, 7×7×7 k-mesh, spin-polarised): from 7 s (bands at 22 k-points) to 16 s (bands at 141 k-points) on 16 vCPUs, summing to 32 s.", "Together these used 40 vCPU-minutes."]}}